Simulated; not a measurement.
{"formula": "AlSiS", "space_group": "R-3m", "property": "Raman spectrum", "method": {"name": "harmonic modes at Γ, from force constants by displacements in r²SCAN+rVV10, and Born charges and Raman tensors by perturbation theory in r²SCAN, with Placzek's formula for a powder's areas at 532 nm and 300 K, off resonance", "program": "The DFT code, with our own scripts for the modes, their symmetries and their areas", "known_error": "In our tests on 40 insulators, half of 110 measured Raman lines were met within 1.4%, and nine in ten within 7%; the line of largest area was the one that is measured strongest in 8 of 10 crystals (whose spectra we took from memory), and no efficiency was set against a measured one."}, "notes": ["Strongest means of largest area. Widths aren't calculated, and a narrow line may stand taller.", "Only a few kinds of bond are examined in naming a mode's motion, so it may also stretch others."], "caution": "Some of these results are doubtful; see the notes after them.", "values": {"lines_allowed_by_symmetry": 6, "strongest_line_cm-1": 158, "strongest_line_percent_of_area": 73, "strongest_line_efficiency_1e-9_per_cm_per_sr": 2400, "total_efficiency_1e-9_per_cm_per_sr": 3200, "lines": [{"frequency_cm-1": 78, "symmetry": "Eg", "area_percent_of_strongest": 10, "kinetic_energy_and_motion": "S 55%, Al 45%"}, {"frequency_cm-1": 158, "symmetry": "A1g", "area_percent_of_strongest": 100, "kinetic_energy_and_motion": "S 69%, Al 28%"}, {"frequency_cm-1": 357, "symmetry": "Eg", "area_percent_of_strongest": 6, "kinetic_energy_and_motion": "Al 55%, S 45%; stretches Al–S"}, {"frequency_cm-1": 390, "symmetry": "A1g", "area_percent_of_strongest": 3, "kinetic_energy_and_motion": "Al 40%, Si 33%, S 27%"}, {"frequency_cm-1": 522, "symmetry": "A1g", "area_percent_of_strongest": 9, "kinetic_energy_and_motion": "Si 64%, Al 32%"}, {"frequency_cm-1": 526, "symmetry": "Eg", "area_percent_of_strongest": 8, "kinetic_energy_and_motion": "Si 100%; stretches Si–Si"}], "optical_modes_by_where_symmetry_allows_them": {"Raman": "3A1g + 3Eg", "infrared": "2A2u + 2Eu"}, "mean_electronic_permittivity": 6.59}, "structure": {"cell": {"a": 3.698, "c": 32.563}, "sites": [["Al", "6c", 0, 0, 0.2544], ["Si", "6c", 0, 0, 0.1799], ["S", "6c", 0, 0, 0.3828]], "relaxed_in": "r²SCAN+rVV10", "starting_structure": "a calculated one from the Alexandria database"}, "ground_state": {"method": "r²SCAN+rVV10", "program": "dft", "energy_above_hull_meV_per_atom": 24, "magnetic_order": "none"}, "notes_on_the_results": {"notes": ["In the vibration at 158 cm⁻¹, with the largest move of an atom taken as 0.1 Å, the first-order changes of length include +0.02 Å for Si–Si (2.30 Å long) and +0.05 Å for Al–Si (2.43 Å long).", "With a least direct gap of only 1.86 eV in r²SCAN+rVV10, the Raman strengths are rough, and in our test a gap of 1.2 eV gave ZnO the wrong strongest line. They grow fast as a gap narrows, so any error in the gap shows in them, and a laser of 2.33 eV that is near the real gap, or above it, gives other strengths, by resonance.", "A separate calculation of its harmonic spectrum, by frozen waves, found no imaginary mode at its own wavevectors.", "The remaining notes are on the crystal's structure and ground state.", "At its size, the gap in r²SCAN+rVV10 is typically 20 to 40% too narrow, by our tests, and can be under half the real one."]}, "run_times": {"this_property": ["r²SCAN+rVV10 finite-difference Γ-point phonons with their ground state (6 atoms, 128 k-points): 7 s on 16 vCPUs (Intel Xeon 6975P-C).", "r²SCAN DFPT permittivity and Born charges with their ground state (6 atoms, 128 k-points, 864-point k-mesh for the density and further k-points of its own for the field's response): 69 s on 4 vCPUs (AMD EPYC).", "r²SCAN DFPT Raman tensors and χ⁽²⁾ with their ground state (6 atoms, 6×6×6 k-mesh, 13×13×13 k-mesh for the density and further k-points of its own for the field's response): 94 s on 16 vCPUs (Intel Xeon).", "Together these used 32 vCPU-minutes."]}}